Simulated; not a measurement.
{"formula": "CaZn2(PO4)2", "space_group": "P-1", "property": "relaxed structure and formation energy", "method": {"name": "r²SCAN", "program": "dft", "known_error": "On oxides and halides in our tests, it missed measured formation enthalpies by 0.07 eV per atom and volumes by 1% on average. Its competing phases and elements may have used one too. Put on one zero, their energies agreed within 0.13 meV per atom in nine of ten, but about one magnetic run in fifty ended in another state."}, "notes": ["A learned potential took the relaxation's first steps, and DFT finished it. No distortion of lower symmetry was looked for, except any that an order of spins or orbitals brings, so the crystal may be unstable against one.", "The hull is built from a list of measured and predicted phases of these elements, in the same method. Most of those were relaxed by a learned potential and then loosely by DFT, which in a few left the potential's cell as it was.", "A label such as Zn1 counts that element's sites, in the structure's order.", "The formation energy is relative to fcc Ca, hcp Zn, black P (measured enthalpies usually start from red P or else from white P, which lies higher) and O₂ molecules.", "Our list of phases has no other structure of this formula, so none was compared.", "The gap in r²SCAN is typically 20 to 30% too narrow, by our tests."], "values": {"formation_energy_eV_per_atom": -2.488, "energy_above_hull_meV_per_atom": 0, "cohesive_energy_eV_per_atom": 5.14, "band_gap_eV": 4.61, "gap_is_direct": false, "least_direct_gap_eV": 4.66, "density_g_per_cm3": 3.64, "volume_Å3_per_atom": 12.65, "magnetic_order": "none", "dimensions_of_bonding": 3, "is_polar": false, "nearest_neighbours_Å": {"P–O": 1.51, "Zn–O": 1.91, "Ca–O": 2.33}, "neighbours": {"Ca": "8 O (7 at 2.33 to 2.55 and 1 at 2.96 Å)", "Zn1": "4 O at 1.91 to 2.01 Å [ZnO₄ tetrahedron, angles 103 to 121°]", "Zn2": "5 O (2 at 1.95, 2 at 2.00 and 1 at 2.54 Å)", "P1 and P2": "4 O at 1.51 to 1.57 Å", "O1, O2, O6 and O8": "1 P at 1.54 to 1.55 Å, 1 Zn at 1.91 to 1.95 Å (P–O–Zn 119 to 130°) and 1 Ca at 2.37 to 2.55 Å", "O3": "1 P at 1.53 Å, 2 Ca at 2.41 and 2.52 Å and 1 Zn at 2.54 Å", "O4 and O7": "1 P at 1.56 to 1.57 Å and 2 Zn at 1.95 to 2.01 Å", "O5": "1 P at 1.51 Å and 2 Ca at 2.33 and 2.96 Å"}, "shortest_distances_of_other_pairs_Å": {"Zn–P": 2.78, "Zn–Zn": 3.02, "Ca–P": 3.1, "Ca–Zn": 3.63, "Ca–Ca": 3.97}, "lowest_mixture_of_other_formulas": [{"formula": "Zn3(PO4)2", "space_group": "C2/c", "share_of_atoms": 0.667, "formation_energy_eV_per_atom": -2.133, "structure_is_from": "the Materials Project"}, {"formula": "Ca3(PO4)2", "space_group": "R3", "share_of_atoms": 0.333, "formation_energy_eV_per_atom": -3.138, "structure_is_from": "the Materials Project"}], "energy_above_that_mixture_meV_per_atom": -20}, "structure": {"cell": {"a": 4.963, "b": 8.411, "c": 8.955, "alpha": 113.74, "beta": 102.32, "gamma": 94.29}, "sites": [["Ca", "2i", 0.2236, 0.2319, 0.0552], ["Zn", "2i", 0.1631, 0.4213, 0.7156], ["Zn", "2i", 0.3795, 0.11, 0.4134], ["P", "2i", 0.1101, 0.7802, 0.6932], ["P", "2i", 0.3144, 0.7071, 0.1785], ["O", "2i", -0.0073, 0.6697, 0.1471], ["O", "2i", 0.0094, 0.3857, 0.293], ["O", "2i", 0.0405, 0.9395, 0.8299], ["O", "2i", 0.0588, 0.2259, 0.4792], ["O", "2i", 0.3793, 0.7539, 0.0425], ["O", "2i", 0.4243, 0.7876, 0.7025], ["O", "2i", 0.4352, 0.8674, 0.3556], ["O", "2i", 0.4365, 0.5495, 0.1948]], "relaxed_in": "r²SCAN", "before_relaxation": {"source": "a calculated one from the Materials Project", "space_group": "P-1", "cell": {"a": 5.043, "b": 8.537, "c": 9.088, "alpha": 113.48, "beta": 102.21, "gamma": 94.1}, "sites": [["Ca", "2i", 0.2249, 0.2325, 0.0525], ["Zn", "2i", 0.1575, 0.4167, 0.7119], ["Zn", "2i", 0.3826, 0.1101, 0.4113], ["P", "2i", 0.1097, 0.7808, 0.6975], ["P", "2i", 0.3205, 0.7087, 0.1824], ["O", "2i", 0.0006, 0.6706, 0.1481], ["O", "2i", 0.0037, 0.3824, 0.2846], ["O", "2i", 0.0398, 0.9389, 0.8323], ["O", "2i", 0.0611, 0.2275, 0.4744], ["O", "2i", 0.392, 0.7567, 0.0498], ["O", "2i", 0.421, 0.7883, 0.7048], ["O", "2i", 0.4327, 0.8672, 0.3584], ["O", "2i", 0.4418, 0.5522, 0.1996]]}}, "notes_on_the_results": {"notes": ["Through its 8 O, Ca shares edges with 1 Ca, 1 Zn and 2 P, and corners with 2 Ca, 4 Zn and 4 P. Through its 4 O, Zn1 shares corners with 3 Ca, 1 Zn (Zn–O–Zn 114°) and 4 P. Through its 5 O, Zn2 shares edges with 1 Ca, 1 Zn and 1 P, and corners with 1 Ca, 1 Zn (Zn–O–Zn 114°) and 3 P. Through its 4 O, P1 shares edges with 1 Ca and 1 Zn, and corners with 2 Ca and 3 Zn. Through its 4 O, P2 shares an edge with 1 Ca, and corners with 2 Ca and 4 Zn.", "The relaxed crystal is itself among the listed phases, one from the Materials Project, and the Materials Project or the COD lists a sample in its space group.", "No moments survive from a start with parallel spins.", "The band gap is indirect, from a point near k = (0.42, 0.29, −0.3) to Γ. The least direct gap lies at Γ. Here k is in the reciprocal axes of the conventional cell."]}, "run_times": {"relaxation_and_ground_state": ["The learned potential PET-MAD, first guess at the structure, which DFT may not use (26 atoms): 16 s on 4 vCPUs (AMD EPYC).", "r²SCAN single point, 2 runs (26 atoms): 10 s (40 k-points, spin-polarised) and 16 s (128 k-points) on 16 vCPUs (AMD EPYC).", "r²SCAN relaxation (26 atoms, 40 k-points, 6 steps): 13 s on 16 vCPUs (AMD EPYC).", "r²SCAN single point with band energies, 3 runs (26 atoms, 40 k-points): from 7 s (bands at 15 k-points) to 23 s (bands at 147 k-points) on 16 vCPUs (AMD EPYC), summing to 40 s.", "Together these used 22 vCPU-minutes."]}}